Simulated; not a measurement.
{"formula": "VN", "space_group": "Fm-3m", "property": "relaxed structure and ground state", "method": {"name": "PBE+D3", "program": "dft", "in_general": "The crystal is relaxed with density functional theory in a plane-wave PAW code, using PBE+D3, with spin. That is PBE, a GGA functional, with the D3(BJ) correction for dispersion forces. DFT starts from a learned potential's guess (PET-MAD or PET-OMat) where that lies near the starting structure, and from the starting structure too where the guess goes far. A few collinear magnetic orders are tried wherever a moment survives, and the relaxation keeps the starting symmetry unless such an order lowers it. All this is at 0 K, for perfectly ordered crystals, without zero-point energy, spin–orbit coupling or a Hubbard U."}, "values": {"volume_Å3_per_atom": 8.48, "density_g_per_cm3": 6.36, "formation_energy_eV_per_atom": -1.081, "band_gap_eV": 0.0, "magnetic_order": "none"}, "structure": {"cell": {"a": 4.078}, "sites": [["V", "4a", 0, 0, 0], ["N", "4b", 0.5, 0.5, 0.5]], "relaxed_in": "PBE+D3", "starting_structure": "a measured one from the Crystallography Open Database", "before_relaxation": {"space_group": "Fm-3m", "cell": {"a": 4.133}, "sites": [["V", "4a", 0, 0, 0], ["N", "4b", 0.5, 0.5, 0.5]]}}, "measured": ["Measured at an unlisted temperature: a = 4.133 Å (Sharygin et al., Minerals, 2020; COD 1557477). The relaxed volume is 3.9% smaller."], "notes_on_the_results": {"notes": ["Relaxed VN: space group Fm-3m, 2 atoms in the primitive cell, 8.48 Å³ per atom, 6.36 g/cm³", "Neighbours: V has 6 N at 2.04 Å and 12 V at 2.88 Å [VN₆ octahedron]. N has 6 V at 2.04 Å.", "Formation energy: −1.081 eV per atom, from bcc V (space group Im-3m) and N₂ molecules.", "Magnetism: no moments. No lower state came from starting with parallel or opposed spins. The first, coarse run had moments, which died in the relaxation.", "Band gap (PBE+D3): none, so it is a metal. The density of states at the Fermi level, averaged over about 0.1 eV, is 0.83 per eV per atom."]}, "run_times": {"this_calculation": ["PBE+D3 single point, 8 runs: from 1 s (2 atoms, 15×15×15 k-mesh, spin-polarised, light settings) to 23 s (4 atoms, 1,728 k-points, spin-polarised, light settings) on 4 vCPUs (Intel Xeon), summing to 44 s.", "PBE+D3 relaxation, 3 runs (2 atoms, 4 steps): from 10 s (17×17×17 k-mesh, spin-polarised) to 22 s (23×23×23 k-mesh) on 4 vCPUs (Intel Xeon), summing to 54 s.", "PBE+D3 single point with band energies (2 atoms, 14×14×14 k-mesh, bands at 376 k-points): 5 s on 4 vCPUs (Intel Xeon).", "s-dftd3, D3 dispersion energies at several volumes (2 atoms): 1 s on 4 vCPUs (AMD EPYC).", "Together these used 6.9 vCPU-minutes."]}}